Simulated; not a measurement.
{"formula": "Cr2O3", "space_group": "R-3c", "property": "Bader charges", "method": {"name": "r²SCAN+U (U = 1 eV on Cr), with Bader's analysis of the density", "program": "our DFT code", "known_error": "In our tests on over 100 crystals, our DFT code's and VASP's mean charges of an element differed by 0.01 e in the median, and by about 0.3 e at most, in perchlorates, where our DFT code's match a calculation with all the electrons."}, "notes": ["A Bader charge is not an oxidation state: in a salt it's usually smaller, and in an alloy it also counts how the atoms share the space.", "Our own script averages the atoms' charges, and gives any maximum of the density on a bond between two like atoms of a non-metal or metalloid to those atoms.", "The remaining notes are on the crystal's structure and ground state.", "In our tests on oxides, the gap in r²SCAN with a U missed measured ones by 0.5 eV on average, and was about as often too wide as too narrow.", "r²SCAN+U can choose the wrong magnetic order, or give one to a crystal that really has none."], "structure": {"cell": {"a": 4.966, "c": 13.635}, "sites": [["Cr", "12c", 0, 0, 0.1525], ["O", "18e", 0.3057, 0, 0.25]], "relaxed_in": "r²SCAN+U (U = 1 eV on Cr)", "starting_structure": "a measured one from the Crystallography Open Database"}, "values": {"mean_charges_e": {"Cr": 1.87, "O": -1.24}, "mean_basin_volumes_Å3": {"Cr": 7.7, "O": 11.1}}, "ground_state": {"method": "r²SCAN+U", "program": "our DFT code", "energy_above_hull_meV_per_atom": 0, "magnetic_order": "antiferromagnetic"}, "run_times": {"this_property": ["Our DFT code, r²SCAN+U single point with Bader charges (10 atoms, 432 k-points, spin-polarised): 26 s on 4 vCPUs (AMD EPYC)."]}}